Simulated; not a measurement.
{"formula": "La6BO6N3", "space_group": "Cmcm", "property": "large polarons", "method": {"name": "r²SCAN, by Fröhlich's model and Feynman's solution of it, from the band masses, the Born charges and the vibrations at Γ", "program": "dft", "known_error": "In our tests on six simple semiconductors and halides, the electrons' coupling lay within 20% of the value that follows from measurements in five (listed by Devreese, arXiv:cond-mat/0004497) and was half of it in CuCl (whose measured phonon we took from memory), and holes, edges of d or f bands and compounds of Pb, Bi or Po weren't tested."}, "notes": ["Masses are in electron masses, at the polar phonons' energy from each band edge, and α is the Fröhlich coupling. The model leaves out short-range forces, which can trap a carrier whatever its α.", "Here k is in the reciprocal vectors of the cell that is given.", "The remaining notes are on the crystal's structure and ground state.", "The gap in r²SCAN is typically 20 to 30% too narrow, by our tests."], "caution": "Some of these results are doubtful; see the notes after them.", "values": {"electron_frohlich_coupling": null, "electron_polaron_binding_meV": null, "electron_polaron_mass_m_e": null, "hole_frohlich_coupling": null, "hole_polaron_binding_meV": null, "hole_polaron_mass_m_e": null, "mean_longitudinal_polar_phonon_meV": null}, "structure": {"cell": {"a": 3.671, "b": 25.01, "c": 10.969}, "sites": [["La", "4c", 0, 0.0479, 0.25], ["La", "4c", 0, 0.8009, 0.25], ["La", "8f", 0, 0.1872, 0.0689], ["La", "8f", 0, 0.4322, 0.0659], ["B", "4c", 0, 0.6406, 0.25], ["O", "4a", 0, 0, 0], ["O", "4c", 0, 0.4873, 0.25], ["O", "8f", 0, 0.1235, 0.6069], ["O", "8f", 0, 0.2827, 0.0916], ["N", "4c", 0, 0.6993, 0.25], ["N", "8f", 0, 0.389, 0.6341]], "relaxed_in": "r²SCAN", "starting_structure": "a measured one from the Crystallography Open Database"}, "ground_state": {"method": "r²SCAN", "program": "dft", "energy_above_hull_meV_per_atom": 0, "magnetic_order": "none"}, "notes_on_the_results": {"notes": ["A vibration at Γ is imaginary, at 50i cm⁻¹, so the crystal would distort. That vibration's kinetic energy is 52% La and 47% O.", "ε∞ is 5.10. What follows is for the undistorted crystal, and leaves out any vibration that stays imaginary with the long wave's own field. By the others, 1/ε∞ − 1/ε₀, as a mean over directions, is 0.158. The longitudinal polar modes that screen most lie between 53 and 65 meV. Of all this, only ε∞ counts as a value.", "Electrons, at the zone-boundary point k = (0, 1, 0): the conductivity mass is 0.68, and α uses ⟨√m⟩² = 0.79. Summed over the polar modes, α is 2.12, and with a mean phonon of 61 meV the length √(ħ/2mω) is 8.9 Å. The polaron is bound by 132 meV, and its mass is 1.1. With the band's anisotropy, the coupling is taken to add to the polaron's mass as α = 2.38 would in a round band. By direction and band, the masses run from about 0.50 to 3.4 or more, so one mass stands for them only roughly. None of these numbers for the electrons counts as a value, since the crystal would distort.", "Holes, at Γ: the conductivity mass is 3.0, and α uses ⟨√m⟩² = 5.8, over 2 bands. Summed over the polar modes, α is 5.72, and with a mean phonon of 61 meV the length √(ħ/2mω) is 3.3 Å. The polaron is bound by 384 meV, and its mass is 370. With the band's anisotropy, the coupling is taken to add to the polaron's mass as α = 10.22 would in a round band. The bands' mixing, which is left out, would make the polaron heavier. By direction and band, the masses run from about 1.1 to 130 or more, so one mass stands for them only roughly. The polaron's binding and mass are unsure, since so strongly coupled a carrier may well trap itself and hop, which a large polaron's model doesn't describe. None of these numbers for the holes counts as a value, since the crystal would distort.", "With so narrow a calculated gap, ε∞ and a light band's mass can be far off, and the polarons' values with them."]}, "run_times": {"this_property": ["r²SCAN DFPT Γ-point phonons, permittivity and Born charges with their ground state (32 atoms, 60 k-points, further k-points of its own for the field's response): 6.2 min on 16 vCPUs (AMD EPYC).", "r²SCAN single point with band energies, 2 runs (32 atoms, 24 k-points, bands at 56 k-points): 23 to 27 s each on 16 vCPUs (AMD EPYC).", "Together these used 1.9 vCPU-hours."]}}